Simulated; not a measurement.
{"formula": "CeRu4Sb12", "space_group": "Im-3", "property": "relaxed structure and ground state", "method": {"name": "rVV10", "program": "VASP 6.6.1", "in_general": "The crystal is relaxed with density functional theory in VASP, a plane-wave PAW code, using rVV10, a nonlocal van der Waals functional, with spin. DFT starts from a learned potential's guess (PET-MAD or PET-OMat) where that lies near the starting structure, and from the starting structure too where the guess goes far. A few collinear magnetic orders are tried wherever a moment survives, and the relaxation keeps the starting symmetry unless such an order lowers it. All this is at 0 K, for perfectly ordered crystals, without zero-point energy, spin–orbit coupling or a Hubbard U. VASP gives the energies, forces and stresses, and our own optimiser moves the atoms and the cell, with the stress corrected for the finite cutoff."}, "notes": ["Ce's 4f electrons are in the valence. Functionals often place such levels poorly, and we haven't tested rVV10 on them."], "structure": {"cell": {"a": 9.483}, "sites": [["Ce", "2a", 0, 0, 0], ["Ru", "8c", 0.25, 0.25, 0.25], ["Sb", "24g", 0, 0.157, 0.3382]], "relaxed_in": "rVV10", "starting_structure": "a calculated one from the Materials Project", "before_relaxation": {"space_group": "Im-3", "cell": {"a": 9.377}, "sites": [["Ce", "2a", 0, 0, 0], ["Ru", "8c", 0.25, 0.25, 0.25], ["Sb", "24g", 0, 0.158, 0.3383]]}}, "values": {"volume_Å3_per_atom": 25.09, "density_g_per_cm3": 7.81, "formation_energy_eV_per_atom": -0.245, "band_gap_eV": 0.2, "least_direct_gap_eV": 0.2, "magnetic_order": "none"}, "notes_on_the_results": {"notes": ["Relaxed CeRu₄Sb₁₂: space group Im-3, 17 atoms in the primitive cell, 25.09 Å³ per atom, 7.81 g/cm³", "Neighbours: Ce has 12 Sb at 3.54 Å [distorted icosahedron]. Ru has 6 Sb at 2.66 Å [octahedron, angles 85 to 95°]. Sb has 2 Ru at 2.66 Å (126° apart), 2 Sb at 2.98 and 3.07 Å and 1 Ce at 3.54 Å.", "Formation energy: −0.245 eV per atom, from fcc Ce (space group Fm-3m), hcp Ru (space group P6_3/mmc) and rhombohedral Sb (space group R-3m).", "Magnetism: no moments survive from a start with parallel spins.", "Band gap (rVV10): 0.20 eV, direct, at Γ. The conduction bands are as low at a point near k = (0.25, 0, 0), to within 0.01 eV. Here k is in the reciprocal axes of the conventional cell."]}, "run_times": {"this_calculation": ["VASP, rVV10 single point, 2 runs (17 atoms): 7.1 min (4×4×4 k-mesh) and 16 min (3×3×3 k-mesh, spin-polarised, light settings) on 32 vCPUs (AMD EPYC).", "The learned potential PET-OMat, finite-difference Hessian to precondition DFT's relaxation (17 atoms): 7 s on 4 vCPUs (Intel Xeon).", "VASP, rVV10 relaxation (17 atoms, 3×3×3 k-mesh, 4 steps): 13 min on 32 vCPUs (AMD EPYC).", "VASP, rVV10 single point with band energies (17 atoms, 4×4×4 k-mesh, bands at 34 k-points): 13 min on 32 vCPUs (AMD EPYC).", "Together these used 26 vCPU-hours."]}}